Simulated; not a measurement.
{"material": "amorphous Ge₁₇Te₆₃Se₂₀", "nominal_atomic_percent": {"Ge": 17.0, "Se": 20.0, "Te": 63.0}, "how_its_cells_were_made": "A learned potential (a NEP) cooled 6 melts of about 100 atoms (starting temperature 1200 K) at 0.7 K/ps, under 0.3 GPa, and another, PET-MAD, annealed them. VASP, in r²SCAN+rVV10 without spin, then relaxed each glass's atoms and volume at 0 K. The melts were cooled under a load, which was chosen to bring six trial glasses near their measured densities. So fast a quench leaves more disorder than a real glass has, and the composition may really crystallise or unmix.", "cell": "Number 3 of 6. One cell's values scatter about the glass's.", "atoms_in_the_cell": {"Ge": 17, "Se": 20, "Te": 63}, "structure": {"method": "A learned potential's quench, last relaxed in r²SCAN+rVV10 by our DFT code.", "cubic_cell_side_angstrom": 15.155, "positions_angstrom": {"Ge": [[9.61, 9.56, 3.28], [2.27, 8.03, 5.93], [5.02, 6.65, 7.57], [2.98, 14.46, 8.58], [3.47, 2.21, 9.58], [12.13, 14.12, 3.32], [0.55, 1.28, 2.02], [15.07, 13.37, 1.92], [2.86, 12.26, 11.22], [4.28, 9.55, 0.5], [6.13, 4.62, 10.16], [0.3, 4.19, 10.1], [5.72, 12.54, 13.6], [1.49, 4.38, 4.19], [7.56, 7.99, 0.75], [4.29, 3.67, 3.06], [0.25, 10.57, 10.81]], "Se": [[5.04, 2.8, 11.26], [2.01, 0.52, 10.41], [0.61, 12.94, 10.87], [1.55, 14.61, 3.17], [3.09, 2.78, 4.93], [3.73, 13.61, 12.96], [5.74, 4.38, 7.82], [2.47, 9.96, 11.61], [13.85, 0.12, 1.02], [2.72, 5.36, 2.4], [8.98, 7.28, 2.54], [7.46, 10.71, 3.23], [4.34, 6.93, 5.31], [13.63, 12.1, 3.25], [2.12, 3.87, 8.52], [10.39, 13.47, 1.45], [5.4, 7.84, 1.7], [2.1, 8.7, 0.06], [4.48, 0.98, 7.82], [4.26, 12.56, 9.29]], "Te": [[14.68, 6.7, 9.92], [7.7, 0.34, 14.29], [3.73, 11.78, 1.74], [14.22, 8.29, 0.4], [7.45, 0.72, 5.81], [9.75, 9.21, 11.86], [15.08, 5.59, 14.05], [1.01, 9.66, 4.28], [8.67, 4.58, 10.72], [14.45, 10.01, 8.4], [11.91, 6.03, 9.87], [10.29, 0.55, 0.03], [7.08, 8.13, 8.24], [2.16, 1.97, 0.09], [13.58, 2.63, 9.1], [13.57, 9.89, 12.6], [11.17, 9.96, 5.32], [11.62, 7.38, 0.46], [10.93, 8.57, 9.37], [8.77, 0.52, 10.1], [5.72, 13.77, 5.2], [8.0, 13.11, 12.41], [5.58, 9.91, 13.4], [12.3, 2.27, 11.98], [6.08, 4.4, 14.68], [8.02, 7.53, 5.75], [12.33, 6.32, 6.65], [10.6, 1.93, 3.02], [0.89, 12.11, 15.06], [5.33, 6.92, 11.21], [0.62, 5.94, 6.18], [12.26, 6.55, 3.79], [2.83, 11.65, 5.72], [13.03, 0.27, 6.26], [7.78, 6.41, 13.81], [5.94, 13.45, 0.85], [7.8, 3.39, 1.45], [4.6, 1.76, 1.27], [6.64, 4.61, 3.66], [7.69, 10.67, 10.73], [14.87, 7.24, 3.06], [3.18, 7.07, 9.43], [13.44, 12.28, 13.9], [3.09, 9.72, 7.83], [10.26, 12.64, 4.9], [9.41, 13.84, 7.53], [13.25, 12.43, 8.27], [1.09, 3.53, 12.47], [14.49, 3.18, 3.32], [9.37, 2.85, 8.69], [9.76, 5.41, 6.17], [11.23, 15.01, 11.27], [2.48, 6.67, 13.63], [11.24, 2.32, 5.71], [10.93, 10.26, 1.09], [0.11, 1.8, 6.99], [8.4, 10.28, 14.92], [6.83, 11.28, 5.64], [8.74, 14.96, 3.43], [1.24, 13.77, 6.74], [10.62, 11.97, 9.23], [12.3, 4.34, 0.41], [10.43, 3.49, 13.79]]}}, "density": {"method": "The volume that VASP's r²SCAN+rVV10 gave after the learned potential's quench.", "known_error": "It was about 4% under the measured density in 32 chalcogenide glasses and films.", "g_per_cm3": 5.18}, "thermal_conductivity": {"method": "Calculated by the harmonic theory of Allen and Feldman, in r²SCAN+rVV10 without spin, by our plane-wave PAW DFT code. That relaxed the cell's atoms again at its volume, to 0.003 eV/Å, and found its force constants by perturbation theory, at 300 eV and Γ. They were interpolated to 4×4×4 wavevectors, with the long-ranged forces of the Born charges. A mode's diffusivity sums its couplings to the others by the heat flux, and we gave that sum's delta function a Gaussian's standard deviation of 0.28 meV, which is four spacings of the lower half of the modes. The modes have Bose–Einstein statistics, and the structure is frozen at every temperature. Anharmonicity, the long free paths of sound waves, any electrons' heat and a film's interfaces are left out.", "known_error": "It usually reads low, and it failed its check on changes. For about 35 chalcogenide glasses and films at room temperature, it gave a median of about 0.75 of the measured value, and 0.6 to 1.15 for eight in ten. Most bulk selenides read about 0.7, as did Ge₂Sb₂Te₅, the best-measured film, while one laboratory's films and two Te-rich glasses mostly read high. It followed the changes among bulk Ge–Ga–Se glasses, but among like tellurides it did worse than assuming none. Other temperatures are unchecked, and many such glasses soften or crystallise below 600 K.", "at_300_k_w_per_m_k": 0.125, "along_x_y_and_z_at_300_k_w_per_m_k": [0.122, 0.135, 0.118], "by_temperature_w_per_m_k": {"100 K": 0.118, "150 K": 0.122, "200 K": 0.124, "250 K": 0.124, "300 K": 0.125, "400 K": 0.125, "500 K": 0.126, "600 K": 0.126}}, "dielectric_response": {"method": "Perturbation theory in r²SCAN+rVV10 by our DFT code, on one shifted k-point, with the ions' part from the harmonic modes at Γ. One soft mode can dominate that part in a cell.", "known_error": "These weren't checked against measurements, and defect levels in a quenched cell's gap can inflate them. In 99 chalcogenide cells the electronic constant was a median 6% above that of a method in VASP, and the static one 9%. In this cell, the program warned that the k-points may be too few for this response.", "electronic_dielectric_constant": 13.8, "static_dielectric_constant": 24.0, "mean_born_charges_e": {"Ge": 2.47, "Se": -1.65, "Te": -0.14}}, "run_times": ["r²SCAN+rVV10 relaxation, perturbation theory with a field and Allen–Feldman sums in our DFT code (100 atoms): 3,215 s on 16 vCPUs (AMD EPYC)."]}